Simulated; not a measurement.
{"series": "surface segregation, as the face changes (dopant: Sn; crystal: Ge; cover: none)", "what_changes": "the face", "about": "These values are gathered from the members' own records, and the series may have further members that aren't given here. A pair of members is compared in the methods that have both. The methods disagree on it if two put it in opposite orders, each by more than any stated margin, and it's otherwise too close to tell if one is within that margin. Signs are counted likewise. A percentage is null where the mean size is within the margin. Agreement between methods doesn't show that they're right.", "quantities": [{"quantity": "the segregation energy from a deep layer to the lowest site in the outermost layer of the atoms that it replaces, with any cover left in place, in eV", "methods_and_checks": ["Plane-wave PAW DFT on slabs in the DFT code, with no zero-point terms. The structures were relaxed with r²SCAN+rVV10, and any other method is a single point on those. This sort of step missed our check against measurements. Against 6 measured segregation enthalpies on Si(001) and Ge(001), r²SCAN+rVV10 was off by 0.29 eV on average (53% of their mean size), and too low in 4. On the same structures the error was 0.30 eV (53%) in HSE06-D3(BJ), 0.26 eV (47%) in rev-vdW-DF2, 0.28 eV (51%) in RPBE. Of 9 differences over 0.3 eV between those cases, r²SCAN+rVV10 had the right sign in 8, and was off by 0.39 eV (72%) on average. The references are all one laboratory's, from growth that may not have reached equilibrium, and no compound was checked. RPBE has no dispersion term, so can put a state that dispersion binds, as it does a large adsorbed molecule, far too high. The methods' agreement is therefore also counted without it. "], "members": [{"member": "(001)-2×1, in a cell of four dimers", "r²SCAN+rVV10": -0.49, "HSE06-D3(BJ)": -0.44, "rev-vdW-DF2": -0.49, "RPBE": -0.51}, {"member": "(111)-2×2 with adatoms", "r²SCAN+rVV10": -0.66, "HSE06-D3(BJ)": -0.57, "rev-vdW-DF2": -0.65, "RPBE": -0.68}], "agreement": {"margin": 0.03, "all methods but RPBE": {"on_each_member's_sign": {"agree": 2, "disagree": 0}, "on_each_pair's_order": {"agree": 1, "disagree": 0}}, "all methods": {"on_each_member's_sign": {"agree": 2, "disagree": 0}, "on_each_pair's_order": {"agree": 1, "disagree": 0}}, "HSE06-D3(BJ) against r²SCAN+rVV10": {"on_each_member's_sign": {"agree": 2, "disagree": 0}, "on_each_pair's_order": {"agree": 1, "disagree": 0}, "mean_difference": 0.07, "mean_absolute_difference_as_percent_of_the_mean_size": 12.2, "mean_absolute_difference_in_changes_between_members_as_percent_of_their_mean_size": 23.5}, "rev-vdW-DF2 against r²SCAN+rVV10": {"on_each_member's_sign": {"agree": 2, "disagree": 0}, "on_each_pair's_order": {"agree": 1, "disagree": 0}, "mean_difference": 0.005, "mean_absolute_difference_as_percent_of_the_mean_size": 0.9, "mean_absolute_difference_in_changes_between_members_as_percent_of_their_mean_size": 5.9}, "RPBE against r²SCAN+rVV10": {"on_each_member's_sign": {"agree": 2, "disagree": 0}, "on_each_pair's_order": {"agree": 1, "disagree": 0}, "mean_difference": -0.02, "mean_absolute_difference_as_percent_of_the_mean_size": 3.5, "mean_absolute_difference_in_changes_between_members_as_percent_of_their_mean_size": 0.0}}}, {"quantity": "the segregation energy from a deep layer to the lowest site in the second outermost layer of the atoms that it replaces, with any cover left in place, in eV", "methods_and_checks": ["Plane-wave PAW DFT on slabs in the DFT code, with no zero-point terms. The structures were relaxed with r²SCAN+rVV10, and any other method is a single point on those. This sort of step missed our check against measurements. Against 6 measured segregation enthalpies on Si(001) and Ge(001), r²SCAN+rVV10 was off by 0.29 eV on average (53% of their mean size), and too low in 4. On the same structures the error was 0.30 eV (53%) in HSE06-D3(BJ), 0.26 eV (47%) in rev-vdW-DF2, 0.28 eV (51%) in RPBE. Of 9 differences over 0.3 eV between those cases, r²SCAN+rVV10 had the right sign in 8, and was off by 0.39 eV (72%) on average. The references are all one laboratory's, from growth that may not have reached equilibrium, and no compound was checked. RPBE has no dispersion term, so can put a state that dispersion binds, as it does a large adsorbed molecule, far too high. The methods' agreement is therefore also counted without it. "], "members": [{"member": "(001)-2×1, in a cell of four dimers", "r²SCAN+rVV10": -0.22, "HSE06-D3(BJ)": -0.18, "rev-vdW-DF2": -0.22, "RPBE": -0.21}, {"member": "(111)-2×2 with adatoms", "r²SCAN+rVV10": -0.35, "HSE06-D3(BJ)": -0.32, "rev-vdW-DF2": -0.3, "RPBE": -0.29}], "agreement": {"margin": 0.03, "all methods but RPBE": {"on_each_member's_sign": {"agree": 2, "disagree": 0}, "on_each_pair's_order": {"agree": 1, "disagree": 0}}, "all methods": {"on_each_member's_sign": {"agree": 2, "disagree": 0}, "on_each_pair's_order": {"agree": 1, "disagree": 0}}, "HSE06-D3(BJ) against r²SCAN+rVV10": {"on_each_member's_sign": {"agree": 2, "disagree": 0}, "on_each_pair's_order": {"agree": 1, "disagree": 0}, "mean_difference": 0.035, "mean_absolute_difference_as_percent_of_the_mean_size": 12.3, "mean_absolute_difference_in_changes_between_members_as_percent_of_their_mean_size": 7.7}, "rev-vdW-DF2 against r²SCAN+rVV10": {"on_each_member's_sign": {"agree": 2, "disagree": 0}, "on_each_pair's_order": {"agree": 1, "disagree": 0}, "mean_difference": 0.025, "mean_absolute_difference_as_percent_of_the_mean_size": 8.8, "mean_absolute_difference_in_changes_between_members_as_percent_of_their_mean_size": 38.5}, "RPBE against r²SCAN+rVV10": {"on_each_member's_sign": {"agree": 2, "disagree": 0}, "on_each_pair's_order": {"agree": 1, "disagree": 0}, "mean_difference": 0.035, "mean_absolute_difference_as_percent_of_the_mean_size": 12.3, "mean_absolute_difference_in_changes_between_members_as_percent_of_their_mean_size": 38.5}}}]}